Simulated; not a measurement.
{"material": "amorphous Zn₅₉Si₂₁W₂₀ oxide", "nominal_atomic_percent": {"O": 61.69, "Si": 8.05, "W": 7.66, "Zn": 22.61}, "how_its_cells_were_made": "The learned potential PET-MAD-S 1.6 cooled 6 melts of about 101 atoms (starting temperature 2500 to 4100 K) at 56 to 89 K/ps, with its pressure corrected to DFT's, to 45% of their starting temperature, and then to 300 K in a few ps. VASP, in r²SCAN+rVV10 without spin, then relaxed each glass's atoms and volume at 0 K. Springs kept the hot anions from pairing. So fast a quench leaves more disorder than a real glass has, and the composition may really crystallise or unmix.", "cell": "Number 2 of 6. One cell's values scatter about the glass's.", "atoms_in_the_cell": {"O": 63, "Si": 8, "W": 8, "Zn": 23}, "structure": {"method": "A learned potential's quench, last relaxed in r²SCAN+rVV10 by our DFT code.", "cubic_cell_side_angstrom": 11.17, "positions_angstrom": {"O": [[3.41, 3.65, 4.29], [6.12, 3.2, 3.27], [9.48, 2.21, 10.17], [1.56, 8.72, 2.44], [3.66, 9.0, 9.27], [1.97, 2.05, 7.63], [1.06, 10.04, 11.16], [9.3, 7.36, 7.35], [4.09, 4.6, 10.6], [0.22, 0.89, 5.98], [3.36, 6.03, 1.74], [7.08, 10.09, 3.06], [0.71, 1.44, 0.34], [9.73, 7.99, 3.39], [3.81, 1.98, 2.06], [10.5, 6.23, 5.28], [5.65, 5.02, 5.64], [4.67, 1.07, 4.73], [0.41, 5.53, 8.01], [10.66, 7.78, 9.97], [3.94, 9.91, 2.16], [8.27, 0.33, 0.92], [5.22, 8.34, 4.97], [1.81, 0.18, 3.0], [8.26, 3.04, 1.2], [3.09, 6.81, 4.65], [9.5, 9.09, 0.73], [2.82, 10.75, 7.42], [9.08, 0.87, 7.39], [1.77, 6.48, 10.65], [6.84, 10.93, 6.37], [0.23, 0.32, 9.05], [1.3, 8.79, 8.37], [9.12, 9.58, 9.1], [8.67, 1.65, 4.16], [3.38, 8.22, 6.8], [6.53, 3.93, 8.8], [0.88, 5.46, 3.14], [6.27, 9.09, 8.52], [6.77, 7.93, 1.49], [8.04, 7.53, 10.32], [4.54, 1.31, 8.31], [10.77, 3.03, 7.84], [2.63, 0.66, 9.86], [10.54, 9.18, 5.87], [7.29, 0.77, 9.52], [10.39, 4.82, 11.13], [8.51, 4.35, 6.74], [5.42, 7.49, 10.46], [10.26, 10.71, 3.0], [3.02, 4.68, 7.22], [9.5, 4.33, 3.75], [0.53, 2.65, 3.37], [6.48, 2.63, 6.4], [6.91, 5.49, 0.3], [7.81, 8.02, 5.28], [1.78, 3.8, 1.04], [2.84, 9.49, 4.56], [1.62, 3.86, 9.54], [5.44, 10.16, 10.84], [6.12, 2.25, 11.16], [6.63, 6.23, 7.52], [0.74, 4.04, 5.8]], "Si": [[6.75, 7.1, 0.13], [3.63, 8.25, 5.2], [2.97, 0.95, 8.29], [1.14, 0.3, 10.46], [5.22, 8.97, 9.76], [9.33, 8.6, 10.39], [2.77, 9.19, 7.91], [2.6, 9.92, 2.98]], "W": [[7.99, 1.67, 11.0], [0.07, 4.24, 4.1], [4.54, 2.47, 3.6], [1.48, 4.02, 7.77], [6.77, 4.34, 7.09], [10.78, 1.27, 7.58], [2.7, 5.16, 0.36], [9.64, 7.83, 5.16]], "Zn": [[10.61, 8.71, 7.91], [5.87, 4.05, 10.62], [1.44, 8.37, 10.32], [0.17, 0.61, 4.06], [7.61, 10.58, 8.2], [11.13, 5.94, 9.87], [1.85, 1.88, 1.93], [5.34, 0.8, 10.09], [3.72, 5.17, 5.43], [6.24, 6.89, 5.71], [5.33, 1.02, 6.57], [9.92, 5.54, 7.06], [8.52, 0.25, 2.9], [11.15, 9.7, 1.71], [2.09, 6.97, 2.97], [6.58, 9.74, 4.88], [8.65, 4.76, 0.47], [7.9, 1.34, 5.79], [8.05, 3.14, 3.14], [5.69, 9.68, 1.68], [7.62, 7.67, 8.24], [8.35, 8.77, 2.28], [11.16, 3.11, 10.92]]}}, "density": {"method": "The volume that VASP's r²SCAN+rVV10 gave after the learned potential's quench.", "known_error": "It was 4% from the measured density (root mean square) in 45 oxide glasses and dense films.", "g_per_cm3": 5.01}, "thermal_conductivity": {"method": "Calculated by the harmonic theory of Allen and Feldman, in r²SCAN+rVV10 without spin, by our plane-wave PAW DFT code. That relaxed the cell's atoms again at its volume, to 0.003 eV/Å, and found its force constants by perturbation theory, at 500 eV and Γ. They were interpolated to 4×4×4 wavevectors, with the long-ranged forces of the Born charges. A mode's diffusivity sums its couplings to the others by the heat flux, and we gave that sum's delta function a Gaussian's standard deviation of 1 meV, which is four spacings of the lower half of the modes. The modes have Bose–Einstein statistics, and the structure is frozen at every temperature. Anharmonicity, the long free paths of sound waves, any electrons' heat and a film's interfaces are left out.", "known_error": "It usually reads low, and it failed its check on films. For about 55 bulk oxide glasses at room temperature, it gave a median 0.8 of the measured value, and 0.65 to 1.1 for eight in ten. About a quarter of those were measured as diffusivities, which we multiplied by our own heat capacities. For 19 oxide and nitride films the median was 0.8 too, but that range was 0.5 to 1.6, and it predicted the changes between one laboratory's films no better than assuming none. In–Zn and In–Ga–Zn oxides read 0.45 to 0.75, and no oxide of Hf or Zr could be checked. Other temperatures are nearly unchecked, and the cold values can be much lower still, as Si₃N₄'s was at 100 K.", "at_300_k_w_per_m_k": 0.535, "along_x_y_and_z_at_300_k_w_per_m_k": [0.561, 0.519, 0.523], "by_temperature_w_per_m_k": {"100 K": 0.336, "150 K": 0.419, "200 K": 0.472, "250 K": 0.508, "300 K": 0.535, "400 K": 0.57, "500 K": 0.591, "600 K": 0.604}}, "dielectric_response": {"method": "Perturbation theory in r²SCAN+rVV10 by our DFT code, on a shifted 2×2×2 mesh, with the ions' part from the harmonic modes at Γ. One soft mode can dominate that part in a cell.", "known_error": "These weren't themselves checked against measurements. In 356 oxide cells both constants were a median 2% above those of a method in VASP, whose static constant erred by about 25% against measured oxides. That one was 1.6 to 1.8 times too high for five of nine films with much La or Zr, and only 0.4 to 0.6 of the four highest measured constants, those of Nb₂O₅, SrTa₂O₆, LaLuO₃ and a bismuth borate.", "electronic_dielectric_constant": 3.29, "static_dielectric_constant": 8.79, "mean_born_charges_e": {"O": -1.82, "Si": 3.35, "W": 4.74, "Zn": 2.18}}, "run_times": ["r²SCAN+rVV10 relaxation, perturbation theory with a field and Allen–Feldman sums in our DFT code (102 atoms): 562 s on 16 vCPUs (AMD EPYC)."]}